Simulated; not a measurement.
{"formula": "Ca2RhAl3", "space_group": "P6_3/mmc", "property": "surface energy and work function", "of": {"face": "(0 0 0 1)", "terminations": ["Rh, with Ca at 0.49 Å beneath it as cut", "Ca, with 3 Al at 1.71 Å beneath it as cut"]}, "method": {"name": "r²SCAN on a slab", "program": "dft", "known_error": "In our r²SCAN tests, work functions were 0.2 eV too low on average and up to 0.7 (37 faces of 16 crystals), and five elements' mean surface energies within 21% of measurement; compounds' are untested."}, "notes": ["The surface stress is rough: in our test on one face of a metal, it went from 0.8 to 1.9 N/m with the mesh and the thickness.", "The cut breaks 22.3 Ca–Al (3.16 Å), 11.2 Ca–Ca (3.36 Å), 11.2 Ca–Rh (3.25 Å) and 11.2 Rh–Al (2.69 Å) bonds per nm², for the two new faces together.", "The slab's two sides differ, so its energy and stress are their means, and any pair of numbers is in the order of the terminations.", "The slab is bare and stoichiometric. A learned potential (PET-OMat) chose its cut and starting positions, from which r²SCAN relaxed it, with its middle held. A reconstruction may have been missed, and no other thickness was tried."], "structure": {"cell": {"a": 5.568, "c": 8.801}, "sites": [["Ca", "4f", "1/3", "2/3", 0.0551], ["Rh", "2a", 0, 0, 0], ["Al", "6h", 0.8402, 0.6804, 0.25]], "relaxed_in": "r²SCAN", "starting_structure": "a calculated one from the Open Quantum Materials Database", "slab": {"atoms": 24, "thickness_A": 17.6, "surface_cell": {"a": 5.57, "b": 5.57, "gamma": 120.0}}}, "values": {"mean_surface_energy_J_per_m2": 1.34, "work_function_eV": [2.64, 1.6], "mean_tensile_surface_stress_averaged_over_directions_N_per_m": 1.0, "outer_atoms_move_out_from_slab_middle_A": [{"Rh": -0.43}, {"Ca": 0.02}]}, "ground_state": {"method": "r²SCAN", "program": "dft", "energy_above_hull_meV_per_atom": 1, "magnetic_order": "none"}, "notes_on_the_results": {"notes": ["Another cut of this face gives 1.27 J/m²."]}, "run_times": {"this_property": ["The learned potential PET-OMat, first guess at the structure, which DFT may not use (12 atoms): 9 s on 4 vCPUs (AMD EPYC).", "The learned potential PET-OMat, screening and relaxations of candidate slabs, 3 runs (at most 112 atoms): from 57 s (1 face) to 4.8 min (12 faces) on 16 vCPUs (AMD EPYC), summing to 7.2 min.", "r²SCAN relaxation in a fixed cell, 6 runs (cell with vacuum): from 19 s (24 atoms, 49 k-points, 4 steps) to 2.7 min (72 atoms, 16 k-points, 5 steps) on 16 vCPUs, summing to 9.0 min.", "r²SCAN single point, 10 runs: from 20 s (24 atoms, 100 k-points, cell with vacuum) to 2.3 min (72 atoms, 30 k-points, cell with vacuum) on 16 vCPUs, summing to 11 min.", "r²SCAN single point (12 atoms, 800 k-points): 19 s on 4 vCPUs (AMD EPYC).", "Together these used 7.2 vCPU-hours.", "These runs were for 6 cuts of its faces together."]}}